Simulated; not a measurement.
{"formula": "BaHgO2", "space_group": "R-3m", "property": "refractive index and optical absorption", "method": {"name": "r²SCAN by independent particles, moved to HSE06's gap, without excitons, local fields, phonons or spin–orbit coupling", "program": "dft", "known_error": "In our tests on 54 crystals with direct gaps over 1.2 eV, it missed the refractive index measured below the gap by 3% on average, while Abbe numbers were about a quarter too high, and absorption near the edge was often only half the measured."}, "notes": ["If p, d or f levels of Hg form a band edge, spin–orbit coupling mixes them, which can brighten a weak or forbidden transition, though not one that parity forbids, and can shrink the spread between polarisations.", "The onsets share the error of HSE06's gap. In our tests on 150 semiconductors to which it gave 1 to 4 eV, HSE06 missed the measured gap by 0.3 eV on average, and was up to about 1 eV too narrow in ionic ones.", "Coordinates of k are in the reciprocal axes of the conventional cell.", "The remaining notes are on the crystal's structure and ground state.", "The gap in r²SCAN is typically 20 to 30% too narrow, by our tests."], "caution": "Some of these results are doubtful; see the notes after them.", "values": {"refractive_index_at_long_wavelengths": 1.88, "electronic_permittivity": 3.53, "refractive_index_at_589_nm": 1.93, "refractive_index_at_589_nm_by_polarisation": {"across c": 1.81, "along c": 2.14}, "birefringence_at_long_wavelengths": 0.292, "birefringence_at_589_nm": 0.331, "abbe_number": 24, "onset_of_direct_absorption_at_1_per_μm_eV": 4.09, "onset_above_band_gap_eV": 0.11, "onset_of_direct_absorption_at_10_per_μm_eV": 4.55, "direct_absorption_at_589_nm_per_μm": 0, "efficiency_of_an_ideal_solar_cell_0.5_μm_thick_by_direct_absorption_percent": 0.0}, "structure": {"cell": {"a": 4.125, "c": 19.403}, "sites": [["Ba", "3a", 0, 0, 0], ["Hg", "3b", 0, 0, 0.5], ["O", "6c", 0, 0, 0.3988]], "relaxed_in": "r²SCAN", "starting_structure": "a calculated one from the Materials Project"}, "ground_state": {"method": "r²SCAN", "program": "dft", "energy_above_hull_meV_per_atom": 0, "magnetic_order": "none"}, "notes_on_the_results": {"notes": ["Every transition is moved up by 0.93 eV, which makes the least direct gap 4.01 eV, as in HSE06. The band gap in HSE06 is 3.98 eV, and without phonons nothing is absorbed between the two.", "The transition across r²SCAN's least direct gap, at the zone-boundary point k = (0.5, 0, 0.5), is forbidden or nearly so: its Kane energy 2|p|²/m is under 0.01 eV. The first transition at that point whose mean Kane energy is 1 eV or more lies 2.73 eV higher.", "Some polarisation reaches 1 per μm at 4.06 eV, and at 4.43 eV all of them do, a spread of 0.37 eV. By axis, it is first reached at 4.43 eV across c and 4.06 eV along c.", "Up to 11 eV, the mean ε₂, smoothed, has peaks of 2.8 at 4.9 eV, 4.0 at 6.4 eV, 6.1 at 7.3 eV and 2.8 at 10.2 eV.", "Spin–orbit coupling, which is left out, narrows the least direct gap by 0.07 eV, and may move the onsets by as much.", "The remaining notes are on the crystal's structure and ground state.", "Only estimates put some other structures of this formula higher, so one may still be lower. They rest partly on a stored DFT result in the DFT code's r²SCAN+rVV10, shifted by a fit to the scale of the DFT code's r²SCAN, and partly on structures that a learned potential relaxed, and DFT didn't."]}, "run_times": {"this_property": ["HSE06 single point with band energies (4 atoms, 108 k-points, bands at 3 k-points): 9 s on 16 vCPUs (AMD EPYC).", "r²SCAN single point with independent-particle optics, 2 runs (4 atoms, 196 k-points): 5 s (1 k-point for the optics, 14 empty bands) and 51 s (24 empty bands) on 4 vCPUs (AMD EPYC).", "Together these used 6.1 vCPU-minutes."]}}